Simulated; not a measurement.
{"formula": "ScZr3C2S2", "space_group": "P3m1", "property": "electric field gradients and quadrupole couplings", "method": {"name": "r²SCAN", "program": "dft", "known_error": "In our tests on 74 crystals, 83 quadrupole couplings of various elements lay typically 10% from the measured ones, and within 25% four times in five, though small ones can be far off."}, "notes": ["The gradients are for atoms at rest. Vzz is the tensor's principal value of largest size. A coupling is the size of eQVzz/h, for the isotope's tabulated quadrupole moment Q (Stone, IAEA, INDC(NDS)-0833, 2021). A site's number counts its element's sites in the structure's order."], "structure": {"cell": {"a": 3.429, "c": 12.149}, "sites": [["Sc", "1a", 0, 0, 0], ["Zr", "1a", 0, 0, 0.2955], ["Zr", "1b", "1/3", "2/3", 0.4972], ["Zr", "1b", "1/3", "2/3", 0.7986], ["C", "1c", "2/3", "1/3", 0.3965], ["C", "1c", "2/3", "1/3", 0.8975], ["S", "1a", 0, 0, 0.6479], ["S", "1b", "1/3", "2/3", 0.1474]], "relaxed_in": "r²SCAN", "starting_structure": "a calculated one from the Open Quantum Materials Database"}, "values": {"sites": {"Sc": {"Vzz_1e21_V_per_m2": 0.29, "asymmetry": 0.0, "Vzz_axis": "along c", "isotope": "45Sc", "quadrupole_coupling_size_MHz": 1.57, "highest_NQR_line_MHz": 0.336}, "Zr1": {"Vzz_1e21_V_per_m2": 0.07, "asymmetry": 0.0, "isotope": "91Zr", "quadrupole_coupling_size_MHz": 0.277, "highest_NQR_line_MHz": 0.083}, "Zr2": {"Vzz_1e21_V_per_m2": 0.76, "asymmetry": 0.0, "isotope": "91Zr", "quadrupole_coupling_size_MHz": 3.21, "highest_NQR_line_MHz": 0.964}, "Zr3": {"Vzz_1e21_V_per_m2": 0.87, "asymmetry": 0.0, "isotope": "91Zr", "quadrupole_coupling_size_MHz": 3.71, "highest_NQR_line_MHz": 1.11}, "C1": {"Vzz_1e21_V_per_m2": 0.41, "asymmetry": 0.0}, "C2": {"Vzz_1e21_V_per_m2": 0.47, "asymmetry": 0.0}, "S1": {"Vzz_1e21_V_per_m2": 2.42, "asymmetry": 0.0, "isotope": "33S", "quadrupole_coupling_size_MHz": 4.07, "highest_NQR_line_MHz": 2.03}, "S2": {"Vzz_1e21_V_per_m2": 2.38, "asymmetry": 0.0, "isotope": "33S", "quadrupole_coupling_size_MHz": 3.99, "highest_NQR_line_MHz": 1.99}}}, "ground_state": {"method": "r²SCAN", "program": "dft", "energy_above_hull_meV_per_atom": 21, "magnetic_order": "none"}, "notes_on_the_results": {"notes": ["At Zr1, Zr2, Zr3, C1, C2, S1 and S2, a coarser mesh of k-points may change the gradient by up to a quarter, or by 0.04 × 10²¹ V/m² where it is small."]}, "run_times": {"this_property": ["r²SCAN single point with electric field gradients, 2 runs (8 atoms): 13 s (1,800 k-points) and 25 s (3,888 k-points) on 16 vCPUs (AMD EPYC)."]}}